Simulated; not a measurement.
{"formula": "Na2Bi8Se13", "space_group": "C2/m", "property": "relaxed structure and formation energy", "method": {"name": "r²SCAN+rVV10", "program": "dft"}, "notes": ["A learned potential took the relaxation's first steps, and DFT finished it. No distortion of lower symmetry was looked for, except any that an order of spins or orbitals brings, so the crystal may be unstable against one.", "The values with spin–orbit coupling rest on a further run, with no atom moved. All the others leave it out. In our tests on four compounds of Pb, formation energies lay 0.12 eV per atom below measured enthalpies on average without the coupling, and 0.03 below with it.", "The hull is built from a list of measured and predicted phases of these elements, in the same method. Most of those were relaxed by a learned potential and then loosely by DFT, which in a few left the potential's cell as it was.", "Without spin–orbit coupling, which lowers free atoms of Tl, Pb, Bi and Po, the cohesive energy is too high.", "A label such as Bi1 counts that element's sites, in the structure's order.", "The formation energy is relative to bcc Na, rhombohedral Bi and trigonal Se.", "Our list of phases has no other structure of this formula, so none was compared.", "Without spin–orbit coupling, the gap in r²SCAN+rVV10 of a compound of Pb, Bi or Po can be far wider than the real one, as it is in PbTe and Bi₂Te₃.", "With spin–orbit coupling a gap in r²SCAN+rVV10 is usually too narrow, so it needn't be nearer the real one than the gap without."], "caution": "Some of these results are doubtful; see the notes after them.", "structure": {"cell": {"a": 26.84, "b": 4.143, "c": 11.879, "beta": 90.04}, "sites": [["Na", "4i", 0.4059, 0, 0.4421], ["Bi", "4i", 0.0717, 0, 0.2152], ["Bi", "4i", 0.1881, 0, 0.9513], ["Bi", "4i", 0.2833, 0, 0.632], ["Bi", "4i", 0.4405, 0, 0.1272], ["Se", "2a", 0, 0, 0], ["Se", "4i", 0.1131, 0, 0.7594], ["Se", "4i", 0.1358, 0, 0.3967], ["Se", "4i", 0.2507, 0, 0.1436], ["Se", "4i", 0.291, 0, 0.4047], ["Se", "4i", 0.3719, 0, 0.9275], ["Se", "4i", 0.4867, 0, 0.6846]], "relaxed_in": "r²SCAN+rVV10", "before_relaxation": {"source": "a guess, made by putting other elements into another crystal's structure, and relaxing or resizing it with learned potentials", "space_group": "C2/m", "cell": {"a": 27.271, "b": 4.164, "c": 12.014, "beta": 91.42}, "sites": [["Na", "4i", 0.4005, 0, 0.4345], ["Bi", "4i", 0.0731, 0, 0.2139], ["Bi", "4i", 0.1882, 0, 0.9545], ["Bi", "4i", 0.2849, 0, 0.6301], ["Bi", "4i", 0.4413, 0, 0.1244], ["Se", "2a", 0, 0, 0], ["Se", "4i", 0.1107, 0, 0.7636], ["Se", "4i", 0.1362, 0, 0.3978], ["Se", "4i", 0.2537, 0, 0.143], ["Se", "4i", 0.2891, 0, 0.405], ["Se", "4i", 0.3716, 0, 0.9276], ["Se", "4i", 0.4841, 0, 0.691]]}}, "values": {"formation_energy_eV_per_atom": -0.567, "energy_above_hull_meV_per_atom": 18, "cohesive_energy_eV_per_atom": 3.08, "band_gap_eV": 1.04, "gap_is_direct": false, "least_direct_gap_eV": 1.24, "density_g_per_cm3": 6.9, "volume_Å3_per_atom": 28.71, "magnetic_order": "none", "formation_energy_with_spin_orbit_eV_per_atom": -0.474, "band_gap_with_spin_orbit_eV": 0.47, "least_direct_gap_with_spin_orbit_eV": 0.66, "dimensions_of_bonding": 3, "is_polar": false, "nearest_neighbours_Å": {"Bi–Se": 2.71, "Na–Se": 3.03}, "neighbours": {"Na": "7 Se at 3.03 to 3.60 Å", "Bi1 and Bi4": "6 Se at 2.76 to 3.20 Å [BiSe₆ octahedron, uneven bonds, angles 82 to 97°]", "Bi2": "6 Se at 2.83 to 3.04 Å [BiSe₆ octahedron, angles 86 to 95°]", "Bi3": "7 Se (5 at 2.71 to 3.02 and 2 at 3.50 Å)", "Se1": "6 Bi (4 at 3.02 and 2 at 3.20 Å)", "Se2 and Se3": "3 Bi at 2.76 to 3.04 Å and 2 Na at 3.03 to 3.21 Å", "Se4": "5 Bi (1 at 2.83, 2 at 2.87 and 2 at 3.50 Å)", "Se5": "3 Bi (1 at 2.71 and 2 at 2.91 Å) and 1 Na at 3.12 Å", "Se6": "5 Bi (2 at 2.99, 1 at 3.00 and 2 at 3.08 Å)", "Se7": "3 Bi (2 at 2.86 and 1 at 2.97 Å) and 2 Na at 3.25 and 3.60 Å"}, "shortest_distances_of_other_pairs_Å": {"Na–Bi": 3.86}, "lowest_mixture_of_other_formulas": [{"formula": "Bi2Se3", "space_group": "R-3m", "share_of_atoms": 0.652, "formation_energy_eV_per_atom": -0.439, "structure_is_from": "the Materials Project"}, {"formula": "NaBiSe2", "space_group": "R-3m", "share_of_atoms": 0.348, "formation_energy_eV_per_atom": -0.859, "structure_is_from": "the Materials Project"}], "energy_above_that_mixture_meV_per_atom": 18}, "notes_on_the_results": {"notes": ["Through its 7 Se, Na shares faces with 2 Bi, edges with 3 Na and 2 Bi, and corners with 11 Bi. Through its 6 to 7 Se, each Bi shares faces with 0 to 1 Na and 0 to 2 Bi, edges with 0 to 2 Na and 3 to 9 Bi, and corners with 2 to 4 Na and 2 to 6 Bi.", "No moments survive from a start with parallel spins.", "The band gap is indirect, from the zone-boundary point k = (0, 0, 0.5) to the zone-boundary point k = (1, 0, 0). The least direct gap lies at a point near k = (0.91, 0, 0.1). Here k is in the reciprocal axes of the conventional cell.", "Its band edges weren't searched for again with spin–orbit coupling, so its gap with that may be too wide."], "on_the_method": {"known_error": "On compounds with a large volume per atom in our tests, it missed measured formation enthalpies by 0.06 eV per atom and volumes by 1.7% on average. Its competing phases and elements may have used any of our builds. Put on one zero, their energies agreed within 0.13 meV per atom in nine of ten, but about one magnetic run in fifty ended in another state."}}, "run_times": {"relaxation_and_ground_state": ["The learned potential PET-MAD, first guess at the structure, which DFT may not use (23 atoms): 16 s on 4 vCPUs (Intel Xeon).", "r²SCAN+rVV10 single point, 2 runs (23 atoms): 33 s (20 k-points, spin-polarised) and 37 s (80 k-points) on 16 vCPUs (Intel Xeon).", "r²SCAN+rVV10 single point (23 atoms, 10 k-points): 27 s on 4 vCPUs (Intel Xeon).", "r²SCAN+rVV10 relaxation (23 atoms, 20 k-points, 7 steps): 28 s on 16 vCPUs (Intel Xeon).", "r²SCAN+rVV10 single point with band energies, 4 runs (23 atoms, 20 k-points): from 17 s (bands at 11 k-points) to 37 s (bands at 40 k-points) on 16 vCPUs (Intel Xeon), summing to 1.9 min.", "r²SCAN+rVV10+SOC single point with band energies (23 atoms, 10 k-points, bands at 10 k-points): 51 s on 16 vCPUs (Intel Xeon).", "Together these used 73 vCPU-minutes."]}}